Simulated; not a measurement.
{"formula": "Sr2MgAu3Sb4", "space_group": "P-4m2", "property": "Mössbauer parameters", "of": {"nucleus": "121Sb"}, "method": {"name": "r²SCAN+rVV10", "program": "dft", "known_error": "In our tests its isomer shifts missed 16 measured ones by 0.5 mm/s on average, and its quadrupole couplings missed 83 measured ones of various elements, three of them Sb's, by 10% in the median."}, "notes": ["The parameters are for atoms at rest. Velocities are for the γ ray of 37.13 keV. The coupling is eQVzz, for the ground level's tabulated quadrupole moment Q of −543 mb (Stone, IAEA, INDC(NDS)-0833, 2021). A site's number counts its element's sites in the structure's order.", "The isomer shift is against InSb, from the density at the nucleus by a straight line that is fitted to the measured shifts of 16 sites. In our tests that line put InSb itself at +0.47 mm/s, and not at zero. How well it ranks similar crystals hasn't been tested.", "Spin–orbit coupling is left out, which can move the gradients at and beside Au and Sb. In our tests it moved some heavy elements' by next to nothing, and Bi's in Bi₂Se₃ by over half."], "structure": {"cell": {"a": 4.708, "c": 11.729}, "sites": [["Sr", "2g", 0, 0.5, 0.2591], ["Mg", "1a", 0, 0, 0], ["Au", "1b", 0.5, 0.5, 0], ["Au", "2g", 0, 0.5, 0.6362], ["Sb", "1c", 0.5, 0.5, 0.5], ["Sb", "1d", 0, 0, 0.5], ["Sb", "2g", 0, 0.5, 0.8625]], "relaxed_in": "r²SCAN+rVV10", "starting_structure": "a calculated one from the Alexandria database"}, "values": {"sites": {"Sb1": {"isomer_shift_mm_per_s": -2.37, "quadrupole_coupling_mm_per_s": 8.4, "Vzz_1e21_V_per_m2": -19.2, "asymmetry": 0, "Vzz_axis": "along c"}, "Sb2": {"isomer_shift_mm_per_s": -2.33, "quadrupole_coupling_mm_per_s": 8.34, "Vzz_1e21_V_per_m2": -19.0, "asymmetry": 0, "Vzz_axis": "along c"}, "Sb3": {"isomer_shift_mm_per_s": 1.39, "quadrupole_coupling_mm_per_s": 7.43, "Vzz_1e21_V_per_m2": -17.0, "asymmetry": 0.07, "Vzz_axis": "at right angles to c"}}, "mean_isomer_shift_mm_per_s": -0.48}, "ground_state": {"method": "r²SCAN+rVV10", "program": "dft", "energy_above_hull_meV_per_atom": 115, "magnetic_order": "none"}, "notes_on_the_results": {"notes": ["By Löwdin's projections, Sb1's valence shell holds 1.76 s and 3.53 p electrons, of which the p orbital along the axis of Vzz holds 1.34 electrons, and the two across it 1.09 each on average; Sb2's valence shell holds 1.75 s and 3.53 p electrons, of which the p orbital along the axis of Vzz holds 1.34 electrons, and the two across it 1.10 each on average; Sb3's valence shell holds 1.63 s and 4.21 p electrons, of which the p orbital along the axis of Vzz holds 1.52 electrons, and the two across it 1.35 each on average. These counts move charge from anions to cations, so they compare only between sites with like neighbours, and to about 0.03 electron. In our tests such counts followed large changes of a gradient, but not always those of about 10%. In a few test crystals an s electron was worth about −19 mm/s of shift, and a p electron +1."]}, "run_times": {"this_property": ["r²SCAN+rVV10 single point with electric field gradients, 2 runs (10 atoms): 22 s (1,568 k-points) and 23 s (726 k-points) on 16 vCPUs.", "r²SCAN+rVV10 single point (10 atoms, 384 k-points): 96 s on 4 vCPUs (Intel Xeon).", "Together these used 18 vCPU-minutes."]}}